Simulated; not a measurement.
{"formula": "Sr8AgBi5", "space_group": "I-4", "property": "electric field gradients and quadrupole couplings", "method": {"name": "r²SCAN+rVV10", "program": "dft", "known_error": "In our tests on 74 crystals, 83 quadrupole couplings of various elements lay typically 10% from the measured ones, and within 25% four times in five, though small ones can be far off."}, "notes": ["The gradients are for atoms at rest. Vzz is the tensor's principal value of largest size. A coupling is the size of eQVzz/h, for the isotope's tabulated quadrupole moment Q (Stone, IAEA, INDC(NDS)-0833, 2021, and for Bi arXiv:2503.19488). A site's number counts its element's sites in the structure's order. The gradients are calculated with harder PAW data than usual, which can change the gradients at elements other than Bi by about a tenth.", "Spin–orbit coupling is left out, which can move the gradients at and beside Bi. In our tests it moved some heavy elements' by next to nothing, and Bi's in Bi₂Se₃ by over half.", "The remaining notes are on the crystal's structure and ground state.", "With spin–orbit coupling a gap in r²SCAN+rVV10 is usually too narrow, so it needn't be nearer the real one than the gap without."], "caution": "The crystal's structure or ground state is in some doubt; see the notes after the results.", "structure": {"cell": {"a": 10.087, "c": 10.084}, "sites": [["Sr", "8g", 0.0722, 0.3292, 0.9505], ["Sr", "8g", 0.0755, 0.183, 0.3145], ["Ag", "2a", 0, 0, 0], ["Bi", "2c", 0, 0.5, 0.25], ["Bi", "8g", 0.1315, 0.2507, 0.6324]], "relaxed_in": "r²SCAN+rVV10", "starting_structure": "a calculated one from the Alexandria database"}, "values": {"sites": {"Sr1": {"Vzz_1e21_V_per_m2": 4.88, "asymmetry": 0.56, "isotope": "87Sr", "quadrupole_coupling_size_MHz": 36.0, "highest_NQR_line_MHz": 5.85}, "Sr2": {"Vzz_1e21_V_per_m2": 3.23, "asymmetry": 0.45, "isotope": "87Sr", "quadrupole_coupling_size_MHz": 23.8, "highest_NQR_line_MHz": 3.9}, "Ag": {"Vzz_1e21_V_per_m2": -1.53, "asymmetry": 0.0}, "Bi1": {"Vzz_1e21_V_per_m2": 13.0, "asymmetry": 0.0, "Vzz_axis": "along c", "isotope": "209Bi", "quadrupole_coupling_size_MHz": 133, "highest_NQR_line_MHz": 22.2}, "Bi2": {"Vzz_1e21_V_per_m2": 21.0, "asymmetry": 0.78, "Vzz_axis": "at 81° to its shortest bond (to Sr)", "isotope": "209Bi", "quadrupole_coupling_size_MHz": 214, "highest_NQR_line_MHz": 33.8}}}, "ground_state": {"method": "r²SCAN+rVV10", "program": "dft", "energy_above_hull_meV_per_atom": 19, "magnetic_order": "none"}, "notes_on_the_results": {"notes": ["By Löwdin's projections, Bi1's p orbital along the axis of Vzz holds 1.31 electrons, and the two across it 1.34 each on average; Bi2's p orbital along the axis of Vzz holds 1.30 electrons, and the two across it 1.34 each on average. These counts move charge from anions to cations, so they compare only between sites with like neighbours, and to about 0.03 electron. In our tests an imbalance of under 0.2 electron followed the gradient poorly.", "The remaining notes are on the crystal's structure and ground state.", "At its size, the gap in r²SCAN+rVV10 is typically 20 to 40% too narrow, by our tests, and can be under half the real one."]}, "run_times": {"this_property": ["r²SCAN+rVV10 single point with electric field gradients (14 atoms, 72 k-points, 800 eV cutoff): 73 s on 4 vCPUs (AMD EPYC).", "r²SCAN+rVV10 single point (14 atoms, 72 k-points): 26 s on 4 vCPUs (AMD EPYC).", "Together these used 6.6 vCPU-minutes."]}}